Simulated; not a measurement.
{"formula": "BiSnSe", "space_group": "Cm", "property": "Bader charges", "method": {"name": "r²SCAN+rVV10, with Bader's analysis of the density", "program": "our DFT code", "known_error": "In our tests on over 100 crystals, our DFT code's and VASP's mean charges of an element differed by 0.01 e in the median, and by about 0.3 e at most, in perchlorates, where our DFT code's match a calculation with all the electrons."}, "notes": ["Sites are numbered by element in the order of the structure's list, and are given only where an element's atoms differ by 0.05 e or more.", "A Bader charge is not an oxidation state: in a salt it's usually smaller, and in an alloy it also counts how the atoms share the space.", "Our own script averages the atoms' charges, and gives any maximum of the density on a bond between two like atoms of a non-metal or metalloid to those atoms.", "Electrons between the atoms, as in an electride, count as an atom's unless the density has a maximum there.", "The values leave out spin–orbit coupling."], "caution": "The crystal's structure or ground state is in some doubt; see the notes after the results.", "values": {"mean_charges_e": {"Bi": 0.11, "Sn": 0.73, "Se": -0.84}, "charges_of_unlike_sites_e": {"Bi1": -0.16, "Bi2": 0.39, "Sn1": 0.69, "Sn2": 0.77}, "mean_basin_volumes_Å3": {"Bi": 33.6, "Sn": 26.2, "Se": 30.9}}, "structure": {"cell": {"a": 14.298, "b": 4.274, "c": 6.258, "beta": 108.29}, "sites": [["Bi", "2a", 0, 0, 0], ["Bi", "2a", 0.3447, 0, 0.8982], ["Sn", "2a", 0.0152, 0, 0.5127], ["Sn", "2a", 0.7004, 0, 0.2456], ["Se", "2a", 0.3313, 0, 0.3981], ["Se", "2a", 0.6487, 0, 0.626]], "relaxed_in": "r²SCAN+rVV10", "starting_structure": "a calculated one from the Alexandria database"}, "ground_state": {"method": "r²SCAN+rVV10", "program": "our DFT code", "energy_above_hull_meV_per_atom": 66, "magnetic_order": "none"}, "notes_on_the_results": {"notes": ["The remaining notes are on the crystal's structure and ground state.", "The ground state's bands, in r²SCAN+rVV10, touch or overlap only slightly, and that functional can close a real gap."]}, "run_times": {"this_property": ["Our DFT code, r²SCAN+rVV10 single point with Bader charges (6 atoms, 243 k-points): 32 s on 4 vCPUs (Intel Xeon)."]}}